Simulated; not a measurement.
{"formula": "Mg2ScCr3S8", "space_group": "R-3m", "property": "surface energy and band edges", "of": {"face": "(0 1 -1 2)", "terminations": ["S, with Cr2S2 at 0.13 Å beneath it as cut", "Mg, with 2 S at 1.13 Å beneath it as cut"]}, "method": {"name": "r²SCAN on a slab", "program": "dft"}, "notes": ["The cut breaks 5.7 Cr–S (2.43 to 2.45 Å), 3.8 Mg–S (2.42 to 2.47 Å) and 1.9 Sc–S (2.55 Å) bonds per nm², for the two new faces together.", "The slab's two sides differ, so its energy and stress are their means, and any pair of numbers is in the order of the terminations.", "The slab is bare and stoichiometric. A learned potential (PET-OMat) chose its cut.", "The remaining notes are on the crystal's structure and ground state.", "r²SCAN can choose the wrong magnetic order, or give one to a crystal that really has none."], "caution": "Some of these results are doubtful; see the notes after them.", "structure": {"cell": {"a": 7.28, "c": 17.864}, "sites": [["Mg", "6c", 0, 0, 0.3756], ["Sc", "3a", 0, 0, 0], ["Cr", "9d", 0.5, 0, 0.5], ["S", "6c", 0, 0, 0.2374], ["S", "18h", 0.1549, 0.8451, 0.0919]], "relaxed_in": "r²SCAN", "starting_structure": "a calculated one from the Materials Project", "slab": {"atoms": 84, "thickness_A": 15.5, "surface_cell": {"a": 7.28, "b": 14.58, "gamma": 90.0}}}, "values": {"mean_surface_energy_J_per_m2": null, "ionisation_energy_eV": null, "electron_affinity_eV": null}, "ground_state": {"method": "r²SCAN", "program": "dft", "energy_above_hull_meV_per_atom": 21, "magnetic_order": "antiferromagnetic"}, "notes_on_the_results": {"notes": ["As cut, the slab has an electric field inside, from a polar cut or from charge that passes between its sides, and it wasn't relaxed. Another termination of this face needn't have one. Such a field tilts a slab's levels, and makes its energy depend on its thickness. So its figures are unreliable, and none is given as a value.", "The remaining notes are on the crystal's structure and ground state.", "Without a U, the gap in r²SCAN of a compound with moments on an open d shell can be several times too narrow."], "on_the_method": {"known_error": "None applies, since it gives no value."}}, "run_times": {"this_property": ["The learned potential PET-OMat, first guess at the structure, which DFT may not use (28 atoms): 11 s on 4 vCPUs (AMD EPYC).", "The learned potential PET-OMat, screening and relaxations of candidate slabs, 4 runs: from 1.8 min (at most 96 atoms, 1 face) to 6.5 min (at most 200 atoms, 6 faces) on 16 vCPUs, summing to 15 min.", "r²SCAN single point, 19 runs (spin-polarised): from 26 s (56 atoms, 18 k-points) to 12 min (84 atoms, 32 k-points, cell with vacuum) on 16 vCPUs, summing to 58 min.", "r²SCAN single point, 2 runs (28 atoms, spin-polarised): 31 s (21 k-points) and 43 s (30 k-points) on 4 vCPUs (AMD EPYC).", "r²SCAN single point (140 atoms, 24 k-points, spin-polarised, cell with vacuum): 6.7 min on 32 vCPUs (Intel Xeon).", "r²SCAN relaxation in a fixed cell, 6 runs (spin-polarised, cell with vacuum): from 61 s (56 atoms, 6 k-points, 6 steps) to 4.3 min (112 atoms, 6 k-points, 6 steps) on 16 vCPUs (AMD EPYC), summing to 14 min.", "r²SCAN relaxation in a fixed cell (140 atoms, 10 k-points, spin-polarised, cell with vacuum, 6 steps): 4.9 min on 32 vCPUs (AMD EPYC).", "r²SCAN single point with band energies, 3 runs (spin-polarised, cell with vacuum): from 3.5 min (84 atoms, 6 k-points, bands at 17 k-points) to 11 min (140 atoms, 24 k-points, bands at 10 k-points) on 16 vCPUs (AMD EPYC), summing to 20 min.", "r²SCAN single point with band energies (28 atoms, 16 k-points, bands at 1 k-point, spin-polarised): 19 s on 4 vCPUs (AMD EPYC).", "HSE06 single point with band energies (28 atoms, 16 k-points, bands at 2 k-points, spin-polarised): 83 s on 16 vCPUs (AMD EPYC).", "HSE06 single point, 3 runs (spin-polarised, cell with vacuum): from 3.0 min (56 atoms, 2 k-points) to 9.2 min (84 atoms, 3 k-points) on 16 vCPUs, summing to 18 min.", "Together these used 40 vCPU-hours.", "These runs were for 5 cuts of its faces together."]}}